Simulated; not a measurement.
{"formula": "Rb3GdI4Br2", "space_group": "C2", "property": "refractive index and optical absorption", "method": {"name": "r²SCAN+rVV10 by independent particles, moved to HSE06's gap, without excitons, local fields, phonons or spin–orbit coupling", "program": "dft", "known_error": "We have no test on magnets, and in our tests on 54 other crystals with direct gaps over 1.2 eV, it missed the refractive index measured below the gap by 3% on average."}, "notes": ["In a magnet one shift for all transitions is crude, and those within an ion's own shell, which colour many such crystals, are missing. If p, d or f levels of I form a band edge, spin–orbit coupling mixes them, which can brighten a weak or forbidden transition, though not one that parity forbids. r²SCAN+rVV10 misplaces the f levels of Gd, so the transitions from or to them are unreliable.", "Spin–orbit coupling, which is left out, narrows the band gap by an estimated 0.40 eV, and may move the onsets by as much.", "The onsets rest on HSE06's gap, which is too narrow in such halides, and leave out excitons, which lower a real edge and so take back part of that error. In our tests on five, that gap lay from 1.5 eV under the measured edge of absorption to 0.3 above it.", "Coordinates of k are in the reciprocal axes of the conventional cell.", "The remaining notes are on the crystal's structure and ground state.", "The gap of a halide in r²SCAN+rVV10 is typically 25 to 35% too narrow, by our tests.", "With spin–orbit coupling a gap in r²SCAN+rVV10 is usually too narrow, so it needn't be nearer the real one than the gap without.", "r²SCAN+rVV10 can choose the wrong magnetic order, or give one to a crystal that really has none."], "caution": "The crystal's structure or ground state is in some doubt; see the notes after the results.", "values": {"refractive_index_at_long_wavelengths": 1.67, "electronic_permittivity": 2.8, "refractive_index_at_589_nm": 1.7, "refractive_index_at_589_nm_by_polarisation": {"at 51° from c": 1.7, "along b": 1.7, "at 29° from a": 1.72}, "birefringence_at_long_wavelengths": 0.017, "birefringence_at_589_nm": 0.02, "abbe_number": 33, "onset_of_direct_absorption_at_1_per_μm_eV": 4.62, "onset_above_band_gap_eV": 0.1, "onset_of_direct_absorption_at_10_per_μm_eV": 5.7, "direct_absorption_at_589_nm_per_μm": 0, "efficiency_of_an_ideal_solar_cell_0.5_μm_thick_by_direct_absorption_percent": 0.0}, "structure": {"cell": {"a": 8.716, "b": 14.293, "c": 8.347, "beta": 111.93}, "sites": [["Rb", "2a", 0, 0, 0], ["Rb", "2a", 0, 0.3258, 0], ["Rb", "2b", 0, 0.8676, 0.5], ["Gd", "2a", 0, 0.6531, 0], ["I", "4c", 0.1891, 0.6596, 0.7548], ["I", "4c", 0.2322, 0.8021, 0.2366], ["Br", "4c", 0.2211, 0.5143, 0.1998]], "relaxed_in": "r²SCAN+rVV10", "starting_structure": "a calculated one, made by putting other elements into a structure from the Materials Project or the Crystallography Open Database and relaxing it with the learned potential PET-OMat"}, "ground_state": {"method": "r²SCAN+rVV10", "program": "dft", "energy_above_hull_meV_per_atom": 68, "magnetic_order": "ferromagnetic", "kind_of_order_is_decided_in_this_method": false}, "notes_on_the_results": {"notes": ["Every transition is moved up by 1.66 eV, which makes the least direct gap 4.55 eV, as in HSE06. The band gap in HSE06 is 4.52 eV, and without phonons nothing is absorbed between the two.", "The transition across r²SCAN+rVV10's least direct gap, at the zone-boundary point k = (0.5, 0.5, −0.5), is forbidden or nearly so: its Kane energy 2|p|²/m is under 0.01 eV. The first transition at that point whose mean Kane energy is 1 eV or more lies 1.36 eV higher.", "The polarisations' onsets lie close together: their spread, from where one reaches 1 per μm to where all do, is 0.04 eV.", "Up to 12 eV, the mean ε₂, smoothed by 0.1 eV, has peaks of 0.25 at 4.8 eV, 1.7 at 6.1 eV and 3.8 at 9.4 eV.", "The remaining notes are on the crystal's structure and ground state.", "The magnetic order is undecided, since the lowest states are too close to rank with confidence. The spins lie 8.3 Å or more apart and hardly couple, so they would be paramagnetic at all but the lowest temperatures."]}, "run_times": {"this_property": ["HSE06 single point with band energies (10 atoms, 20 k-points, bands at 5 k-points, spin-polarised): 63 s on 16 vCPUs (Intel Xeon).", "r²SCAN+rVV10 single point with independent-particle optics (10 atoms, 96 k-points, 48-point k-mesh for the optics, 158 bands, k·p interpolation between the k-points, spin-polarised): 78 s on 16 vCPUs (Intel Xeon).", "r²SCAN+rVV10 single point with independent-particle optics (10 atoms, 96 k-points, 1 k-point for the optics, 42 empty bands, spin-polarised): 2.6 min on 16 vCPUs (Intel Xeon).", "Together these used 80 vCPU-minutes."]}}